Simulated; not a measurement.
{"formula": "Ba2PdAu3Sb4", "space_group": "P-4m2", "property": "optical response and colour of a metal", "method": {"name": "r²SCAN+rVV10", "program": "dft", "known_error": "In our tests on 21 metals, its reflectance near 633 nm missed the measured one by 4 percentage points in the median, but by 19 to 28 in copper, TiN and AuAl₂, and in an earlier test by 38 in VN."}, "notes": ["The spectrum is that of independent particles, without local fields or spin–orbit coupling. The free electrons' damping isn't calculated, but taken as 0.1 eV. The transitions between bands are smeared by 0.1 eV, and their lifetimes, which would smooth peaks and dips, are left out.", "A reflectance is a flat surface's at normal incidence, and the colour is that of its mirror reflection in daylight. They and ε are means over polarisations. The film is free-standing and has that mean ε, and the sunlight is AM1.5G. The sphere is far smaller than the wavelength, and a value for a range is a mean over photon energy. The dip is the lowest clear local minimum from 390 to 750 nm, and its place is only rough.", "r²SCAN+rVV10 puts the filled d bands of Au too high, so any transitions from them begin too low, in a true metal by some tenths of an eV.", "The lowest plasmon is taken as the first energy at which ε₁ rises through zero with an ε₂ under 2, or under 5 if that zero is sharp. The strongest peak of energy loss can lie far higher. Over 8 eV ε₁ often grazes zero, so the plasmon can be many eV wide, and another zero could have counted. Its energy hasn't been tested against measurement."], "structure": {"cell": {"a": 4.837, "c": 11.035}, "sites": [["Ba", "2g", 0, 0.5, 0.2414], ["Pd", "1a", 0, 0, 0], ["Au", "1b", 0.5, 0.5, 0], ["Au", "2g", 0, 0.5, 0.6333], ["Sb", "1c", 0.5, 0.5, 0.5], ["Sb", "1d", 0, 0, 0.5], ["Sb", "2g", 0, 0.5, 0.8785]], "relaxed_in": "r²SCAN+rVV10", "starting_structure": "a calculated one from the Alexandria database"}, "values": {"unscreened_plasma_energy_of_free_electrons_eV": 3.87, "least_unscreened_plasma_energy_over_polarisations_eV": 2.54, "polarisation_of_plasmon_and_onset": "across c", "lowest_plasmon_eV": 11.52, "interband_onset_eV": null, "reflectance_percent": {"450 nm": 48, "550 nm": 44, "633 nm": 43, "650 nm": 43}, "permittivity_at_633_nm": {"ε1": 3.3, "ε2": 12}, "dip_in_reflectance": {"wavelength_nm": 580, "reflectance_percent": 42}, "interband_ε2": {"0.5 eV": 72, "0.75 eV": 46, "1 eV": 25, "1.25 eV": 11, "1.5 eV": 9.6, "2 eV": 12, "3 eV": 11, "5 eV": 7.5}, "colour_CIELAB": {"L*": 72, "a*": -2, "b*": -4, "C*": 4}, "sunlight_absorbed_by_an_opaque_piece_percent": 45, "daylight_through_a_10_nm_film_percent": 32, "width_of_hyperbolic_range_eV": 0.0, "absorption_of_a_small_sphere_in_water_um2_per_um3": {"400 to 700 nm": 18, "700 to 1350 nm": 9.1}, "mean_interband_ε2_from_800_to_2500_nm": 30}, "ground_state": {"method": "r²SCAN+rVV10", "program": "dft", "energy_above_hull_meV_per_atom": 39, "magnetic_order": "none"}, "notes_on_the_results": {"notes": ["The free electrons' plasma energy is 3.87 eV (4.4 across c and 2.5 along c). The plasmon is given for light polarised across c, where the crystal conducts best. That polarisation's ε₁ first rises through zero at 1.87 eV, but with an ε₂ of 11 that is too damped to count as a plasmon. The lowest zero that is sharp, or has little loss, is the plasmon at 11.52 eV.", "Up to 8 eV, the mean ε₂ of the transitions between bands has a local peak of 15 at 2.4 eV. For light polarised across c, the ε₂ of the transitions between bands is already over 1 at 0.3 eV, the lowest energy that is looked at, so no onset is given. A clear window, in which it stays under 1 just above the plasmon, is looked for only where the plasmon lies under 5 eV.", "At 633 nm, depending on the polarisation, it reflects 43% across c and 41% along c, a contrast of 2 points.", "Between 0.5 and 5 eV, a small sphere of it in water absorbs with its most prominent peak at 1.28 eV, where its cross-section for each volume is 13 μm² per μm³ and ε is −2.5 + 5.0i for the polarisation that absorbs most. By 5 eV that cross-section has risen further, to 65. The sphere's plasmon needs ε₁ near −3.5 and a small ε₂.", "From 3.51 eV to 4.97 eV, ε₁ is negative for one polarisation and positive for another, and that is the widest of several such stretches. But to count as hyperbolic it has to be larger in size than ε₂ in both, and no such range is 0.05 eV wide. Within that stretch it comes nearest at 4.28 eV, where ε is −1.1 + 7.4i across c and 2.5 + 7.2i along c."]}, "run_times": {"this_property": ["r²SCAN+rVV10 single point with independent-particle optics (10 atoms, 256 k-points, 128-point k-mesh for the optics, 166 bands, k·p interpolation between the k-points): 4.7 min on 4 vCPUs (Intel Xeon)."]}}